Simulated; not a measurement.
{"title": "On α-AlF₃(01-12) at its fivefold site, AlCl₂(CH₃) hands one Cl to one Al atom, and leaves with one of the surface's halogen atoms", "sort": "barrier of a ligand exchange", "process": "A model of a step in thermal atomic layer etching. Materials and reagents are varied systematically, so this pair needn't be a known or workable etch.", "equation": "F* + AlCl₂(CH₃) → Cl* + AlFCl(CH₃)", "notation": "A star marks what is bound to the surface. Each gas is the one written molecule, though some would condense or form dimers, as those of Al and Ga do strongly.", "surface": "α-AlF₃(01-12) at its fivefold site. The reacting atom is one of the top Al atoms, chosen for its low coordination. It starts with 5 F as neighbours, of which no F is terminal. Only paths that hand the ligand to that atom were searched.", "series": [{"series": "On fluorides and fluorinated surfaces, AlCl₂(CH₃) hands one Cl to a metal atom, and leaves with one of the surface's halogen atoms", "what_changes": "the surface", "here": "α-AlF₃(01-12) at its fivefold site"}, {"series": "On surfaces of AlF₃, AlCl₂(CH₃) hands one Cl to a metal atom, and leaves with one of the surface's halogen atoms", "what_changes": "the face or the site", "here": "α-AlF₃(01-12) at its fivefold site"}, {"series": "On the fivefold site of the (01-12) face of a trifluoride of corner-sharing octahedra, AlCl₂(CH₃) hands one Cl to a metal atom, and leaves with one of the surface's halogen atoms", "what_changes": "the compound", "here": "AlF₃"}, {"series": "On α-AlF₃(01-12) at its fivefold site, a reagent hands one Cl to one Al atom, and leaves with one of the surface's halogen atoms", "what_changes": "the reagent", "here": "AlCl₂(CH₃)"}, {"series": "On α-AlF₃(01-12) at its fivefold site, a compound of Al hands one Cl to one Al atom, and leaves with one of the surface's halogen atoms", "what_changes": "the ligands that stay", "here": "AlCl₂(CH₃)"}], "method": {"slab": "The slab was cut from the crystal, at r²SCAN+rVV10's lattice, as a stoichiometric and nonpolar one whose ending the learned potential PET-MAD chose. Both its sides were relaxed in r²SCAN+rVV10 before its lowest atoms were held. For this record DFT relaxed all but the 56 held atoms of the slab's 192 (Al₄₈F₁₄₄), in a periodic cell of 13.87 by 13.87 Å at 88° (1.92 nm²) that is 27.5 Å high.", "dft": "Plane-wave PAW DFT, with a cutoff of 570 eV (around which the plane waves fade out), the Γ point alone, Gaussian smearing of 0.02 eV and a dipole correction. Each gas is one molecule in a box, at the same cutoff. Structures were converged on r²SCAN+rVV10's own forces, to 0.03 eV/Å unless a doubt says otherwise, by our optimiser, in which a learned potential only chooses the next point. Each energy is then a single point with a search for lower electronic states, magnetic ones included. The values in HSE06-D3(BJ), rev-vdW-DF2, RPBE and ωB97M-V are such single points on r²SCAN+rVV10's structures, and not those methods' own minima or saddles. RPBE has no dispersion term, so can put a state that dispersion binds, as it does a large adsorbed molecule, far too high.", "search": "Paths were searched with the potential PET-MAD (PET-MAD-S 1.6, learned from r²SCAN without spin), with D3(BJ) added. From 32 choices of reacting atoms it relaxed 240 poses with the bonds half made, tried to climb from 48 of them to saddles, and drove the bonds from 30 other starts, and found 29 paths, repeats included. The choices were of these sorts: Al goes to a terminal F that isn't bonded to that Al atom; Al goes to a bridging F of the same Al atom; Al goes to a bridging F that isn't bonded to that Al atom. 2 of the lowest paths were then tried in the DFT run that was kept. The record gives one that runs downhill from the gas if there is one, and otherwise the lowest, preferring those without side reactions. A lower path, or another reaction altogether, may exist. Any barrier between the gas and the path's start wasn't searched for in DFT. Where a path's products lie above its saddle, it was ranked mostly by their energy in the potential. The potential also searched for deeper bound states, from about 30 starts in which the ligand had already passed. In r²SCAN+rVV10, none had a rise to the products over 0.1 eV above the path's largest. DFT relaxed the adsorbed complex from a given start, which came from this gas on another form of this face.", "zero_point_terms": "They are harmonic, from the vibrations of 15 atoms at and around the reacting bonds, with all the others held.", "warnings": "The optimiser's points go through the program's interface for dynamics, which can warn of a trajectory's energy whenever the search jumps to an unrelated structure. A real change of electronic state at a given structure shows against its single point, and is then listed as a doubt."}, "known_errors": ["This sort missed our check against the temperatures at which chlorosilanes begin to exchange Cl for F on fluoride powders, which tests only an order. Over 14 cases, the path's highest point over the free reagent in r²SCAN+rVV10 put 16 of 22 like pairs (73%) in the measured order, where the mark was 75% and chance gives 50%. No other reagent or sort of surface was tested. Si(CH₃)₄, which doesn't react, lay above SiCl₄ on 5 of the 5 fluorides that have both values, where the mark was 5 of 6. No single step's measured barrier was found.", "A search with twice the effort and another seed led DFT to a highest saddle or a product over 0.1 eV lower in 8 of 28 repeated cases (by up to 1.19 eV), and to another sort of outcome in 3. On bare oxides alone, it found a lower one in 4 of 7. A finer k-mesh changed 14 cases' energies by 0.003 eV on average (0.4% of their mean size), and by at most 0.01.", "Molecules and crystals passed our check of the changes between like cases, against measured or tabulated enthalpies, which include the vibrations that these energies lack. r²SCAN+rVV10's mean errors, with their shares of the enthalpies' mean size, were 0.17 eV (5%) for 19 sublimations of halides, 0.10 eV (9%) for 13 gaseous dimers and adducts, 0.31 eV (33%) for 9 gas reactions that each exchange two to four F for Cl (half of it from InF₃ alone) and 0.33 eV (35%) for 4 reactions that form gaseous acetylacetonates. In the first two groups its values mostly lie above the enthalpies. On r²SCAN+rVV10's structures the four shares were 4, 8, 50 and 52% in HSE06-D3(BJ); 11, 10, 39 and 46% in rev-vdW-DF2; 43, 42, 41 and 53% in RPBE; 4, 5, 35 and 24% in ωB97M-V.", "Energies are electronic ones, extrapolated to no smearing, with no zero-point, thermal or entropy terms and no spin–orbit coupling. They hold for this slab and coverage, and the slab's size wasn't varied for this case."], "doubts": ["Some of these results are doubtful; see the notes after them."], "reacting_bonds": {"site_and_mechanism": "Al goes to a terminal F that isn't bonded to that Al atom", "bonds_to_form": ["Cl194–Al16", "Al193–F178"], "bonds_to_break": ["Al193–Cl194"]}, "outcome": "No saddle was found. The atoms were dragged into the product's bonding, and fell out of it when they were let go. So as far as it was followed, the step needs only the rise to the products apart. The rest of the way to the gas wasn't calculated.", "values": [{"quantity": "rise with no saddle", "definition": "The energy of the products apart less that of the adsorbed complex. r²SCAN+rVV10 found no saddle on the way. The other methods didn't test for one.", "eV": {"r²SCAN+rVV10": 3.03, "HSE06-D3(BJ)": 2.81, "rev-vdW-DF2": 2.52, "RPBE": 1.31, "ωB97M-V": 2.91}, "agreement": "The slab's 4 methods with dispersion span 0.51 eV, or 17% of r²SCAN+rVV10's value.", "zero_point_term_to_add_eV": {"r²SCAN+rVV10": -0.07}}, {"quantity": "adsorption energy", "definition": "The energy of the adsorbed complex less that of the reactants apart. It's negative where the gas binds. That state is a chemically bound adduct, with Al193–F180 formed. Only places near the reacting sites were searched.", "eV": {"r²SCAN+rVV10": -2.92, "HSE06-D3(BJ)": -2.73, "rev-vdW-DF2": -2.43, "RPBE": -1.12, "ωB97M-V": -2.83}, "agreement": "The slab's 4 methods with dispersion agree on the sign, and span 0.49 eV, or 17% of r²SCAN+rVV10's value. RPBE, without dispersion, has the same sign as r²SCAN+rVV10.", "zero_point_term_to_add_eV": {"r²SCAN+rVV10": 0.07}}, {"quantity": "reaction energy", "definition": "The energy of the products apart less that of the reactants apart. It's negative where the step releases energy. The surface after was relaxed from this path's end, and may not be in its lowest form.", "eV": {"r²SCAN+rVV10": 0.11, "HSE06-D3(BJ)": 0.08, "rev-vdW-DF2": 0.09, "RPBE": 0.19, "ωB97M-V": 0.07}, "agreement": "The slab's 4 methods with dispersion agree on the sign, and span 0.04 eV, or 36% of r²SCAN+rVV10's value. RPBE, without dispersion, has the same sign as r²SCAN+rVV10.", "zero_point_term_to_add_eV": {"r²SCAN+rVV10": -0.01}}], "notes": ["Once the gas had left, the ligand moved to another atom, from Al16 to Al18.", "The first search's path had its top at -0.32 eV from the reactants apart in r²SCAN+rVV10, and a saddle at which none of the step's bonds was clearly changing. So the search was repeated from another seed. This record gives the second path. The first's reaction energy is +0.85 eV."], "states": {"about": "All of these are r²SCAN+rVV10's, unless a key names another method. An atom's number is its place in the cell, and a bonded neighbour is any atom within about 1.3 times the sum of the covalent radii, which at a saddle can be a mere contact. Energies count from the surface before the step, with any arriving gas far away. Stiff vibrations are the harmonic ones above 1300 cm⁻¹, of the atoms around the reacting bonds alone. A slab's gap and edges are those of the whole thin slab at its k-points, surface states and underside included, so they aren't the material's own. Where a molecule has no bound empty level, its LUMO is a state of its box. The dipole is the whole cell's, and is positive where its positive end is on top. A bond is called parted once it's over a fifth longer than at first, so its atoms can still be bonded neighbours.", "in_order": [{"state": "the surface before the step", "is": "a minimum", "bonded_neighbours_Å": {"Al16": "F102 1.73, F103 1.75, F101 1.76, F100 1.76, F104 1.76", "F178": "Al18 1.66"}, "bader_charges_e": {"Al16": 2.66, "F178": -0.87}, "gap_eV": {"r²SCAN+rVV10": 6.76, "HSE06-D3(BJ)": 8.19}, "band_edges_from_the_vacuum_eV": {"r²SCAN+rVV10": {"highest_filled": -10.18, "lowest_empty": -3.42}, "HSE06-D3(BJ)": {"highest_filled": -11.36, "lowest_empty": -3.17}}, "dipole_e_Å": 0.0}, {"state": "the arriving gas", "is": "a molecule of AlCH₃Cl₂", "lengths_Å": {"Al193–Cl194": 2.09}, "stiff_vibrations_per_cm": [1441, 1443, 3030, 3098, 3125], "bonded_neighbours_Å": {"Al193": "C196 1.92, Cl195 2.09, Cl194 2.09", "Cl194": "Al193 2.09"}, "bader_charges_e": {"Al193": 2.39, "Cl194": -0.83}, "homo_lumo_gap_eV": {"r²SCAN+rVV10": 6.51, "HSE06-D3(BJ)": 7.2}}, {"state": "the adsorbed complex", "is": "a minimum off the path, the lowest that was found with the gas whole, which may lie at another site", "energy_eV": -2.92, "lengths_Å": {"Al193–Cl194": 2.35, "Al193–F180": 1.82, "Al193–F177": 1.88}, "stiff_vibrations_per_cm": [1444, 1448, 3031, 3104, 3113], "bonded_neighbours_Å": {"F177": "Al15 1.79, Al193 1.88", "F180": "Al31 1.80, Al193 1.82", "Al193": "F180 1.82, F177 1.88, C196 1.92, Cl194 2.35, Cl195 2.52", "Cl194": "Al16 2.34, Al193 2.35"}, "bader_charges_e": {"F177": -0.9, "F180": -0.9, "Al193": 2.49, "Cl194": -0.81, "sum over the atoms from the gas": 0.15}, "gap_eV": {"r²SCAN+rVV10": 5.37, "HSE06-D3(BJ)": 6.3}, "dipole_e_Å": 0.62, "other_bonds_since_the_reactants": "Al31–F180, Al36–Cl195, F177–Al193 and F180–Al193 formed, and Al36–F180 and Al193–Cl195 parted"}, {"state": "the path's start", "is": "a minimum", "energy_eV": -2.44, "lengths_Å": {"Cl194–Al16": 2.44, "Al193–F178": 1.76, "Al193–Cl194": 2.24}, "bonded_neighbours_Å": {"Al16": "F103 1.76, F101 1.78, F100 1.78, F102 1.80, F104 1.82, Cl194 2.44", "F178": "Al193 1.76, Al18 1.79", "Al193": "F178 1.76, C196 1.91, Cl195 2.24, Cl194 2.24", "Cl194": "Al193 2.24, Al16 2.44"}, "bader_charges_e": {"Al16": 2.65, "F178": -0.91, "Al193": 2.45, "Cl194": -0.81, "sum over the atoms from the gas": 0.12}, "gap_eV": {"r²SCAN+rVV10": 5.77, "HSE06-D3(BJ)": 6.67}, "dipole_e_Å": 0.75, "other_bonds_since_the_reactants": "Al17–Cl195 formed"}, {"state": "the path's end", "is": "no minimum, but the point to which the atoms were dragged", "energy_eV": -1.9, "lengths_Å": {"Cl194–Al16": 2.27, "Al193–F178": 1.74, "Al193–Cl194": 2.85}, "other_bonds_since_the_reactants": "Al17–Cl195 formed"}, {"state": "the surface after the step", "is": "a minimum", "lengths_Å": {"Cl194–Al16": 3.81}, "bonded_neighbours_Å": {"Al16": "F102 1.73, F103 1.75, F100 1.76, F101 1.76, F104 1.77", "Cl194": "Al18 2.14"}, "bader_charges_e": {"Al16": 2.66, "Cl194": -0.81}, "gap_eV": {"r²SCAN+rVV10": 5.26, "HSE06-D3(BJ)": 6.19}, "band_edges_from_the_vacuum_eV": {"r²SCAN+rVV10": {"highest_filled": -8.7, "lowest_empty": -3.43}, "HSE06-D3(BJ)": {"highest_filled": -9.37, "lowest_empty": -3.18}}, "dipole_e_Å": -0.01, "other_bonds_since_the_reactants": "Al18–Cl194 formed"}, {"state": "the leaving gas", "is": "a molecule of AlCH₃ClF", "lengths_Å": {"Al193–F178": 1.64}, "stiff_vibrations_per_cm": [1443, 1445, 3030, 3100, 3125], "bonded_neighbours_Å": {"F178": "Al193 1.64", "Al193": "F178 1.64, C196 1.92, Cl195 2.09"}, "bader_charges_e": {"F178": -0.89, "Al193": 2.44}, "homo_lumo_gap_eV": {"r²SCAN+rVV10": 6.88, "HSE06-D3(BJ)": 7.4}}]}, "structures": {"about": "Positions in Å of the reacting groups and the atoms that hold them, with the vacuum along +z. The minima and saddles are r²SCAN+rVV10's. The slab is periodic in its plane, so two bonded atoms may be printed a cell apart.", "the path's start": "Al16 10.90 3.82 14.73; Al17 7.36 0.43 14.73; Al18 10.89 0.31 14.76; F100 12.65 4.07 14.52; F101 10.71 5.55 15.09; F102 10.61 4.11 12.98; F103 9.18 3.48 14.92; F104 11.22 2.05 14.47; F178 10.76 0.56 16.53; Al193 9.87 1.50 17.73; Cl194 10.87 3.42 17.14; Cl195 7.90 0.64 17.13; C196 10.18 1.21 19.60; H197 9.66 1.96 20.20; H198 9.82 0.23 19.92; H199 11.24 1.28 19.83", "the surface after the step": "Al16 10.92 3.87 14.53; Al17 7.32 0.41 14.53; Al18 10.82 0.40 14.91; F100 12.66 4.08 14.43; F101 10.80 5.52 15.13; F102 10.52 4.21 12.88; F103 9.29 3.56 15.09; F104 11.20 2.13 14.37; Cl194 10.44 0.96 16.94"}, "notes_on_the_results": {"doubts": ["Another proposed path, which might be lower, came to nothing in DFT. The path has a hump, at which no saddle was found.", "In the adsorbed complex a ligand has all but passed to another Al atom, so the adsorption energy includes most of its transfer.", "The path was followed only to where the leaving halogen is still bonded to the surface, so a saddle may follow, and the rise may be larger.", "In the adsorbed complex one of the surface's F atoms has also moved to another Al. "]}, "run_times": ["search for a molecule's low forms with the learned potential OrbMol-v2, 2 runs (7 atoms): 12 to 16 s each on 8 vCPUs (AMD EPYC).", "search for the step's paths with the learned potential PET-MAD and D3(BJ), 2 runs (199 atoms): 4,938 to 4,953 s each on 16 vCPUs (AMD EPYC).", "r²SCAN+rVV10 relaxation, with the learned potential PET-MAD choosing the steps, 21 runs (192 to 199 atoms): 61 to 2,424 s each on 16 vCPUs (AMD EPYC, AMD EPYC 9755, Intel Xeon, Intel Xeon Platinum 8488C).", "r²SCAN+rVV10 single point, with a search for lower electronic states, 29 runs (192 to 199 atoms): 75 to 299 s each on 16 vCPUs (AMD EPYC, AMD EPYC 9755, Intel Xeon, Intel Xeon 6975P-C, Intel Xeon Platinum 8488C).", "r²SCAN+rVV10 relaxation of a molecule in the DFT code, with the learned potential PET-MAD choosing the steps, 4 runs (7 atoms): 19 to 35 s each on 8 vCPUs (AMD EPYC).", "r²SCAN+rVV10 single point of a molecule in the DFT code, with a search for lower electronic states, 6 runs (7 atoms): 25 to 82 s each on 8 vCPUs (AMD EPYC, Intel Xeon).", "r²SCAN+rVV10 search for saddles and their ends in the DFT code, with the learned potential PET-MAD choosing the steps, 2 runs (199 atoms): 5,758 to 22,171 s each on 16 vCPUs (Intel Xeon).", "rev-vdW-DF2 single point of a molecule in the DFT code, with a search for lower electronic states, 4 runs (7 atoms): 22 to 67 s each on 8 vCPUs (AMD EPYC).", "RPBE single point of a molecule in the DFT code, with a search for lower electronic states, 4 runs (7 atoms): 15 to 33 s each on 8 vCPUs (AMD EPYC).", "HSE06-D3(BJ) single point of a molecule in the DFT code, with a search for lower electronic states, 4 runs (7 atoms): 30 to 79 s each on 8 vCPUs (AMD EPYC).", "ωB97M-V single point of a molecule in the DFT code, with a search for lower electronic states, 2 runs (7 atoms): 51 to 94 s each on 8 vCPUs (AMD EPYC).", "rev-vdW-DF2 single point, with a search for lower electronic states, 5 runs (192 to 199 atoms): 48 to 148 s each on 16 vCPUs (AMD EPYC, AMD EPYC 9755).", "RPBE single point, with a search for lower electronic states, 5 runs (192 to 199 atoms): 39 to 133 s each on 16 vCPUs (AMD EPYC, AMD EPYC 9755).", "HSE06-D3(BJ) single point, with a search for lower electronic states, 3 runs (192 to 199 atoms): 20 to 24 s each on one H100.", "ωB97M-V single point, with a search for lower electronic states, 3 runs (192 atoms): 36 to 45 s each on one H200.", "rev-vdW-DF2 single points on 5 structures in the DFT code, with a search for lower electronic states (199 atoms): 615 s on 16 vCPUs (Intel Xeon 6975P-C).", "RPBE single points on 5 structures in the DFT code, with a search for lower electronic states (199 atoms): 382 s on 16 vCPUs (AMD EPYC).", "HSE06-D3(BJ) single points on 5 structures in the DFT code, with a search for lower electronic states (199 atoms): 99 s on one H100.", "ωB97M-V single points on 5 structures in the DFT code, with a search for lower electronic states (199 atoms): 225 s on one H100.", "r²SCAN+rVV10 force constants by finite differences in the DFT code, 10 runs (192 to 199 atoms): 507 to 3,692 s each on 16 vCPUs (AMD EPYC, AMD EPYC 9755, Intel Xeon, Intel Xeon 6975P-C, Intel Xeon Platinum 8375C, Intel Xeon Platinum 8488C).", "r²SCAN+rVV10 force constants by finite differences in the DFT code, 2 runs (7 atoms): 154 to 228 s each on 8 vCPUs (AMD EPYC).", "rev-vdW-DF2 single points on 2 structures in the DFT code, with a search for lower electronic states (199 atoms): 256 s on 16 vCPUs (AMD EPYC 9755).", "RPBE single points on 2 structures in the DFT code, with a search for lower electronic states (199 atoms): 377 s on 16 vCPUs (Intel Xeon).", "HSE06-D3(BJ) single points on 2 structures in the DFT code, with a search for lower electronic states (199 atoms): 44 s on one H100.", "ωB97M-V single points on 2 structures in the DFT code, with a search for lower electronic states (199 atoms): 86 s on one H100.", "search for bound states with the learned potential PET-MAD and D3(BJ), 2 runs (199 atoms): 344 to 489 s each on 16 vCPUs (AMD EPYC, Intel Xeon).", "ωB97M-V single point, with a search for lower electronic states, 2 runs (199 atoms): 46 to 47 s each on one H100.", "HSE06-D3(BJ) single point, with a search for lower electronic states, 2 runs (192 atoms): 16 to 17 s each on one H200.", "search for low forms with the learned potential PET-MAD and D3(BJ) (192 atoms): 3,221 s on 16 vCPUs (AMD EPYC).", "r²SCAN+rVV10 relaxation of a molecule in the DFT code, with the learned potential OrbMol-v2 choosing the steps, 2 runs (7 atoms): 20 to 31 s each on 16 vCPUs (AMD EPYC).", "a run of the DFT code that needed more memory, 2 runs (7 atoms): 47 to 75 s each on 8 vCPUs (AMD EPYC).", "ωB97M-V single point of a molecule in the DFT code, with a search for lower electronic states, 2 runs (7 atoms): 16 to 18 s each on one H200."]}